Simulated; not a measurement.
{"material": "amorphous Si₀.₇Y₀.₃O₁.₃₅N₀.₃₄ on GaN", "family": "amorphous insulators on GaN and silicon carbide", "design": {"channel": "GaN", "host": "Si", "guest": "Y", "share": 0.3, "nitrogen": 0.2}, "what": "one cell of amorphous Si₀.₇Y₀.₃O₁.₃₅N₀.₃₄", "formula": "Y13N15O57Si30", "method": "Quenched from the melt with the learned potential PET-MAD, which also gave the vibrations, and relaxed with its cell in r²SCAN (our DFT code). The gap with vibrations is from one snapshot, so its difference from the gap at rest is noisy. A gap is at Γ. It passes over one filled level for every 20 anions, and up to as many empty ones that are spread over fewer than ten atoms. The optical permittivity is from r²SCAN in VASP.", "check_against_measurements": {"summary": "Barriers for holes were compared with 18 photoemission values from three groups, mostly of simple oxides on GaN. A change of insulator within one group's values was 0.63 eV off, against 1.03 eV for predicting no change, but among the metal oxides alone it was hardly better than predicting no change. Barriers for electrons failed the same check (1.6 eV off, no better than no change), and oxynitrides, the interface's own dipole and the other properties are unchecked.", "properties": {"barrier for holes": {"bar": "missed, with an error in a change of 0.63 eV, where 0.5 was allowed and predicting no change gives 1.03", "least_change_taken_as_resolved": "0.65 eV"}}, "failed": {"barrier for electrons": "an error in a change of 1.63 eV, against a bar of 0.50 and 1.60 for predicting no change"}}, "known_limit": "Against 12 measured cases on GaN and SiC, ten of this method's conduction edges were within about 0.8 eV, as often high as low. MgO's was about 3 eV too low, and that of an oxide of Al and Ti 1.5 eV too high. So a change in the barrier for electrons between insulators was no better than predicting none.", "caveats": ["By our own rule, a cell is partly crystallised if its cations' strongest Bragg peak is over half a perfect crystal's. Glassy ones have 0.15 to 0.4 of it, and some lie between.", "The hybrid's gaps of these glasses can miss those of real films by about 2 eV either way. Silica's is 9.9 eV against a measured 8.9 (Afanas'ev and Stesmans, 2000), and MgO's barriers on GaN are 2.3 eV for holes and 0.1 for electrons, against a measured 1.2 and 2.8 (Supardan and colleagues, 2019)."], "quench_ps": 14.1, "partly_crystallised": false, "density_g_cm3": 3.1, "optical_permittivity_zz": 2.788, "gap_ev": {"r2scan": 4.285, "hse06": 5.208, "dielectric_dependent_pbe0": 6.903, "dielectric_dependent_pbe0_with_vibrations": 6.688}, "cations": {"Si": {"anions_around": 4.0, "median_bond_angstrom": 1.647}, "Y": {"anions_around": 6.385, "median_bond_angstrom": 2.341}}, "largest_force_left_ev_angstrom": 0.044, "structure_from_learned_potential": {"lattice_angstrom": [[11.872, 0.0, 0.0], [0.0, 11.872, 0.0], [0.0, 0.0, 11.872]], "sites_fractional": [["N", 0.2819, 0.0246, 0.5416], ["Si", 0.1858, 0.9782, 0.4492], ["N", 0.186, 0.2435, 0.9065], ["O", 0.5304, 0.0414, 0.5451], ["Si", 0.7739, 0.4103, 0.8747], ["O", 0.9724, 0.6173, 0.936], ["Y", 0.2932, 0.922, 0.7225], ["Y", 0.9784, 0.985, 0.6564], ["Si", 0.6414, 0.7271, 0.9205], ["O", 0.6104, 0.2168, 0.6501], ["O", 0.2026, 0.3882, 0.7175], ["Si", 0.8909, 0.4224, 0.1172], ["O", 0.0582, 0.0224, 0.4844], ["Y", 0.6468, 0.1974, 0.8954], ["O", 0.0523, 0.7783, 0.3207], ["Y", 0.3745, 0.4904, 0.2976], ["Si", 0.2649, 0.1498, 0.6035], ["Si", 0.4282, 0.2054, 0.3443], ["N", 0.4836, 0.6647, 0.2868], ["Y", 0.6451, 0.5881, 0.1978], ["N", 0.4016, 0.0037, 0.8934], ["N", 0.3028, 0.0322, 0.1012], ["O", 0.2648, 0.8253, 0.962], ["O", 0.8286, 0.4201, 0.9961], ["O", 0.8778, 0.9097, 0.3281], ["Y", 0.9447, 0.142, 0.3871], ["O", 0.6143, 0.0353, 0.8103], ["N", 0.2114, 0.4265, 0.3843], ["Y", 0.1167, 0.7188, 0.6435], ["O", 0.7991, 0.1009, 0.2539], ["O", 0.76, 0.6672, 0.6207], ["Si", 0.1061, 0.5067, 0.4275], ["N", 0.449, 0.5176, 0.4628], ["O", 0.1498, 0.633, 0.4719], ["O", 0.5184, 0.2456, 0.0303], ["O", 0.1143, 0.8819, 0.7067], ["O", 0.2589, 0.6797, 0.2933], ["Si", 0.9304, 0.7948, 0.3856], ["Y", 0.3487, 0.1879, 0.9856], ["N", 0.0359, 0.4465, 0.5434], ["O", 0.7917, 0.4354, 0.6058], ["Si", 0.7643, 0.9895, 0.3393], ["Si", 0.0742, 0.5442, 0.9934], ["O", 0.8108, 0.8868, 0.6724], ["Si", 0.222, 0.3718, 0.8578], ["Si", 0.1874, 0.2902, 0.3997], ["Y", 0.6036, 0.414, 0.4978], ["O", 0.7825, 0.0444, 0.4628], ["O", 0.3523, 0.3815, 0.9013], ["O", 0.4817, 0.8657, 0.7341], ["O", 0.8884, 0.2739, 0.4876], ["Si", 0.2926, 0.959, 0.98], ["O", 0.9958, 0.3043, 0.7016], ["O", 0.818, 0.2842, 0.8267], ["Si", 0.1327, 0.128, 0.847], ["Si", 0.1021, 0.3528, 0.6339], ["O", 0.7788, 0.7345, 0.8975], ["O", 0.2075, 0.0114, 0.3171], ["O", 0.5772, 0.6543, 0.8249], ["O", 0.2027, 0.838, 0.4612], ["Si", 0.522, 0.9385, 0.8455], ["Si", 0.8557, 0.7642, 0.6318], ["O", 0.1672, 0.6349, 0.0364], ["Si", 0.1672, 0.7354, 0.3776], ["Si", 0.5399, 0.3208, 0.1456], ["N", 0.519, 0.2463, 0.442], ["N", 0.9971, 0.1088, 0.819], ["O", 0.9347, 0.7075, 0.7391], ["O", 0.3655, 0.6962, 0.1058], ["O", 0.649, 0.9286, 0.3171], ["O", 0.8757, 0.2917, 0.1688], ["Y", 0.4979, 0.9125, 0.4104], ["O", 0.853, 0.6907, 0.3398], ["Si", 0.2863, 0.6925, 0.9947], ["Si", 0.8722, 0.6469, 0.8506], ["N", 0.3768, 0.8722, 0.2683], ["O", 0.3542, 0.6249, 0.9012], ["O", 0.8465, 0.4766, 0.4142], ["O", 0.4263, 0.0746, 0.3001], ["O", 0.6186, 0.6524, 0.0309], ["Si", 0.8872, 0.5599, 0.3144], ["O", 0.848, 0.1314, 0.6714], ["Si", 0.5096, 0.1777, 0.5671], ["Si", 0.894, 0.4034, 0.517], ["O", 0.6554, 0.2719, 0.2052], ["Si", 0.9163, 0.2075, 0.7611], ["N", 0.5222, 0.4591, 0.1347], ["Si", 0.7677, 0.2034, 0.1602], ["O", 0.0219, 0.4594, 0.0875], ["O", 0.6018, 0.5202, 0.6534], ["N", 0.8281, 0.5207, 0.1947], ["O", 0.024, 0.544, 0.325], ["Si", 0.3215, 0.997, 0.2365], ["O", 0.2928, 0.7398, 0.6761], ["O", 0.4316, 0.289, 0.233], ["Si", 0.3765, 0.7392, 0.2348], ["O", 0.5218, 0.7429, 0.5032], ["O", 0.2004, 0.1165, 0.7201], ["O", 0.5884, 0.8528, 0.931], ["N", 0.8027, 0.5298, 0.8009], ["Y", 0.496, 0.5103, 0.9469], ["O", 0.1864, 0.0158, 0.9081], ["N", 0.9495, 0.7871, 0.5283], ["Si", 0.7335, 0.5428, 0.6736], ["O", 0.3001, 0.2187, 0.3881], ["O", 0.0833, 0.2381, 0.3379], ["Si", 0.5264, 0.6304, 0.4197], ["O", 0.6398, 0.3885, 0.8834], ["O", 0.1365, 0.4715, 0.8977], ["O", 0.7461, 0.1577, 0.0366], ["Y", 0.4674, 0.6833, 0.6778], ["O", 0.6492, 0.5709, 0.394], ["O", 0.3866, 0.2047, 0.6295], ["Y", 0.6966, 0.0388, 0.6342], ["O", 0.1713, 0.2547, 0.5497]]}, "structure_after_r2scan": {"lattice_angstrom": [[11.92, 0.273, 0.194], [0.273, 11.757, 0.114], [0.194, 0.114, 11.939]], "sites_fractional": [["N", 0.2866, 0.0204, 0.5332], ["Si", 0.1863, 0.976, 0.4504], ["N", 0.1899, 0.2342, 0.9077], ["O", 0.5352, 0.0613, 0.5188], ["Si", 0.7794, 0.4205, 0.8889], ["O", 0.9717, 0.6229, 0.9388], ["Y", 0.2906, 0.9203, 0.7274], ["Y", 0.9707, 0.9916, 0.6548], ["Si", 0.6338, 0.7314, 0.9205], ["O", 0.6036, 0.2461, 0.5929], ["O", 0.2037, 0.3778, 0.7167], ["Si", 0.885, 0.4279, 0.1238], ["O", 0.0598, 0.0295, 0.4852], ["Y", 0.6798, 0.1891, 0.891], ["O", 0.0519, 0.7752, 0.3265], ["Y", 0.3933, 0.4671, 0.336], ["Si", 0.2692, 0.1461, 0.596], ["Si", 0.4106, 0.1995, 0.3108], ["N", 0.4812, 0.6442, 0.2888], ["Y", 0.6412, 0.5736, 0.1897], ["N", 0.3935, 0.0045, 0.8902], ["N", 0.2953, 0.0258, 0.0989], ["O", 0.2678, 0.8194, 0.9674], ["O", 0.8021, 0.4453, 0.0173], ["O", 0.8776, 0.9056, 0.334], ["Y", 0.9483, 0.1478, 0.3822], ["O", 0.6, 0.0513, 0.798], ["N", 0.2182, 0.4286, 0.397], ["Y", 0.1203, 0.7248, 0.6471], ["O", 0.8081, 0.1014, 0.2571], ["O", 0.7658, 0.6738, 0.6273], ["Si", 0.1046, 0.5075, 0.4345], ["N", 0.461, 0.5275, 0.4912], ["O", 0.1432, 0.6317, 0.4803], ["O", 0.536, 0.2369, 0.0067], ["O", 0.1114, 0.8915, 0.6992], ["O", 0.2592, 0.6743, 0.3039], ["Si", 0.931, 0.7916, 0.3963], ["Y", 0.3581, 0.186, 0.9918], ["N", 0.0357, 0.4425, 0.5473], ["O", 0.8014, 0.4353, 0.6208], ["Si", 0.7692, 0.9945, 0.3469], ["Si", 0.0725, 0.5426, 0.9927], ["O", 0.8011, 0.8995, 0.6716], ["Si", 0.2236, 0.3638, 0.8573], ["Si", 0.1806, 0.2949, 0.3956], ["Y", 0.6218, 0.4209, 0.5115], ["O", 0.7917, 0.0537, 0.4665], ["O", 0.3522, 0.3729, 0.8987], ["O", 0.4828, 0.8755, 0.7242], ["O", 0.8937, 0.2597, 0.5107], ["Si", 0.2884, 0.9553, 0.9786], ["O", 0.9961, 0.3034, 0.7015], ["O", 0.8513, 0.2997, 0.8635], ["Si", 0.1392, 0.1233, 0.8436], ["Si", 0.1051, 0.3481, 0.6353], ["O", 0.7721, 0.7402, 0.9043], ["O", 0.204, 0.001, 0.3159], ["O", 0.5759, 0.6606, 0.8248], ["O", 0.1968, 0.8342, 0.4683], ["Si", 0.5164, 0.9478, 0.8352], ["Si", 0.854, 0.7743, 0.6381], ["O", 0.1624, 0.6295, 0.0374], ["Si", 0.1656, 0.7334, 0.3848], ["Si", 0.5424, 0.3048, 0.1261], ["N", 0.4866, 0.2696, 0.4003], ["N", 0.0063, 0.1068, 0.8074], ["O", 0.9326, 0.7203, 0.7458], ["O", 0.3585, 0.6803, 0.1118], ["O", 0.6527, 0.9423, 0.3296], ["O", 0.8715, 0.2923, 0.1664], ["Y", 0.4931, 0.9187, 0.4084], ["O", 0.8542, 0.6862, 0.3675], ["Si", 0.2836, 0.6843, 0.0012], ["Si", 0.8716, 0.6557, 0.8563], ["N", 0.382, 0.8601, 0.2653], ["O", 0.352, 0.6161, 0.9056], ["O", 0.8453, 0.4583, 0.4224], ["O", 0.4188, 0.063, 0.291], ["O", 0.6073, 0.6554, 0.0309], ["Si", 0.8831, 0.5554, 0.3303], ["O", 0.8142, 0.1515, 0.7199], ["Si", 0.5001, 0.1975, 0.5253], ["Si", 0.8999, 0.393, 0.5292], ["O", 0.6517, 0.2526, 0.1934], ["Si", 0.9193, 0.2144, 0.7748], ["N", 0.5256, 0.4451, 0.1277], ["Si", 0.775, 0.1964, 0.156], ["O", 0.0143, 0.4542, 0.0815], ["O", 0.6137, 0.5275, 0.6613], ["N", 0.8294, 0.5249, 0.21], ["O", 0.0209, 0.5388, 0.3347], ["Si", 0.3178, 0.9841, 0.2311], ["O", 0.2956, 0.7397, 0.6799], ["O", 0.4212, 0.2562, 0.1843], ["Si", 0.3745, 0.7243, 0.2377], ["O", 0.5265, 0.7493, 0.4942], ["O", 0.2162, 0.1164, 0.7191], ["O", 0.5843, 0.8623, 0.9221], ["N", 0.8097, 0.5374, 0.8092], ["Y", 0.4963, 0.505, 0.9442], ["O", 0.1804, 0.0019, 0.9024], ["N", 0.9518, 0.7949, 0.5366], ["Si", 0.7429, 0.5487, 0.6841], ["O", 0.279, 0.2129, 0.3479], ["O", 0.0663, 0.2682, 0.343], ["Si", 0.5309, 0.6314, 0.4206], ["O", 0.6516, 0.3857, 0.8753], ["O", 0.1365, 0.4688, 0.8958], ["O", 0.7691, 0.1437, 0.0354], ["Y", 0.4745, 0.6835, 0.6711], ["O", 0.6537, 0.5678, 0.3891], ["O", 0.3836, 0.2122, 0.6031], ["Y", 0.6881, 0.062, 0.6254], ["O", 0.1716, 0.249, 0.5441]]}, "run_times": ["r²SCAN and HSE06 on the channel's crystal in our DFT code (4 atoms): 11 s on 16 vCPUs (Intel Xeon).", "melt, quench and vibrations of the glass with PET-MAD, 6 runs (115 atoms): 2,150 to 2,981 s each on 4 vCPUs (AMD EPYC).", "r²SCAN relaxation of the glass in our DFT code, 6 runs (115 atoms): 141 to 360 s each on 16 vCPUs (AMD EPYC, Intel Xeon).", "levels of the glass in our DFT code, once with HSE06 and twice with dielectric-dependent PBE0, 6 runs (115 atoms): 164 to 288 s each on 16 vCPUs (AMD EPYC, Intel Xeon).", "melt and quench of the insulator on the channel with PET-MAD, 10 runs (294 atoms): 1,174 to 3,947 s each on 16 vCPUs (AMD EPYC, Intel Xeon).", "r²SCAN relaxation of the stack in our DFT code, 10 runs (384 atoms): 326 to 745 s each on 16 vCPUs (AMD EPYC, Intel Xeon)."]}